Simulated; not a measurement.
{"formula": "CdGeP2", "space_group": "I-42d", "property": "relaxed structure and ground state", "method": {"name": "rev-vdW-DF2", "program": "VASP 6.6.1", "in_general": "The crystal is relaxed with density functional theory in VASP, a plane-wave PAW code, using rev-vdW-DF2, a nonlocal van der Waals functional, with spin. DFT starts from a learned potential's guess (PET-MAD or PET-OMat) where that lies near the starting structure, and from the starting structure too where the guess goes far. A few collinear magnetic orders are tried wherever a moment survives, and the relaxation keeps the starting symmetry unless such an order lowers it. All this is at 0 K, for perfectly ordered crystals, without zero-point energy, spin–orbit coupling or a Hubbard U. VASP gives the energies, forces and stresses, and our own optimiser moves the atoms and the cell, with the stress corrected for the finite cutoff."}, "values": {"volume_Å3_per_atom": 22.69, "density_g_per_cm3": 4.52, "formation_energy_eV_per_atom": -0.095, "band_gap_eV": 0.64, "least_direct_gap_eV": 0.64, "magnetic_order": "none"}, "structure": {"cell": {"a": 5.771, "c": 10.902}, "sites": [["Cd", "4a", 0, 0, 0], ["Ge", "4b", 0, 0, 0.5], ["P", "8d", 0.2807, 0.25, 0.125]], "relaxed_in": "rev-vdW-DF2", "starting_structure": "a measured one from the Crystallography Open Database", "before_relaxation": {"space_group": "I-42d", "cell": {"a": 5.738, "c": 10.765}, "sites": [["Cd", "4a", 0, 0, 0], ["Ge", "4b", 0, 0, 0.5], ["P", "8d", 0.2839, 0.25, 0.125]]}}, "measured": ["Measured at an unlisted temperature: a = 5.738 Å and c = 10.765 Å (Zeitschrift für Kristallographie 155, 319, 1981; COD 8103559). The relaxed volume is 2.4% larger. In the measured cell, the relaxed fractional coordinates put every atom within 0.02 Å of its measured place."], "notes_on_the_results": {"notes": ["Relaxed CdGeP₂: space group I-42d, 8 atoms in the primitive cell, 22.69 Å³ per atom, 4.52 g/cm³", "Neighbours: Cd has 4 P at 2.56 Å [CdP₄ tetrahedron, angles 106 to 116°]. Ge has 4 P at 2.35 Å [GeP₄ tetrahedron]. P has 2 Ge at 2.35 Å and 2 Cd at 2.56 Å. The shortest Cd–Cd distance is 3.97 Å, Cd–Ge 3.97 Å and Ge–Ge 3.97 Å.", "Formation energy: −0.095 eV per atom, from hcp Cd (space group P6_3/mmc), Ge (space group Fd-3m) and black P (space group Cmce; measured enthalpies start from red P or else from white P, which lies higher).", "Magnetism: no moments survive from a start with parallel spins.", "Band gap (rev-vdW-DF2): 0.64 eV, direct, at Γ."]}, "run_times": {"this_calculation": ["VASP, rev-vdW-DF2 single point, 3 runs (8 atoms): from 34 s (32 k-points, spin-polarised, light settings) to 48 s (5×5×5 k-mesh) on 16 vCPUs, summing to 2.2 min.", "The learned potential PET-OMat, finite-difference Hessian to precondition DFT's relaxation (8 atoms): 9 s on 4 vCPUs (AMD EPYC).", "VASP, rev-vdW-DF2 relaxation (8 atoms, 75 k-points, 3 steps): 85 s on 16 vCPUs (Intel Xeon).", "VASP, rev-vdW-DF2 single point with band energies (8 atoms, 5×5×5 k-mesh, bands at 73 k-points): 76 s on 16 vCPUs (AMD EPYC).", "Together these used 78 vCPU-minutes."]}}